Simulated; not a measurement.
{"formula": "CaPbSe2", "space_group": "P4/mmm", "property": "Bader charges", "method": {"name": "r²SCAN+rVV10, with Bader's analysis of the density", "program": "our DFT code", "known_error": "In our tests on over 100 crystals, our DFT code's and VASP's mean charges of an element differed by 0.01 e in the median, and by about 0.3 e at most, in perchlorates, where our DFT code's match a calculation with all the electrons."}, "notes": ["Sites are numbered by element in the order of the structure's list, and are given only where an element's atoms differ by 0.05 e or more.", "A Bader charge is not an oxidation state: in a salt it's usually smaller, and in an alloy it also counts how the atoms share the space.", "Our own script averages the atoms' charges, and gives any maximum of the density on a bond between two like atoms of a non-metal or metalloid to those atoms.", "The values leave out spin–orbit coupling.", "The remaining notes are on the crystal's structure and ground state.", "The ground state's two gaps alone don't show whether spin–orbit coupling has inverted the bands.", "Without spin–orbit coupling, the gap in r²SCAN+rVV10 of a compound of Pb, Bi or Po can be far wider than the real one, as it is in PbTe and Bi₂Te₃.", "With spin–orbit coupling a gap in r²SCAN+rVV10 is usually too narrow, unless the bands are inverted, so it needn't be nearer the real one than the gap without."], "structure": {"cell": {"a": 4.275, "c": 6.04}, "sites": [["Ca", "1a", 0, 0, 0], ["Pb", "1d", 0.5, 0.5, 0.5], ["Se", "1b", 0, 0, 0.5], ["Se", "1c", 0.5, 0.5, 0]], "relaxed_in": "r²SCAN+rVV10", "starting_structure": "a calculated one from the Materials Project"}, "values": {"mean_charges_e": {"Ca": 1.52, "Pb": 0.93, "Se": -1.22}, "charges_of_unlike_sites_e": {"Se1": -1.13, "Se2": -1.32}, "mean_basin_volumes_Å3": {"Ca": 14.5, "Pb": 24.6, "Se": 35.6}}, "ground_state": {"method": "r²SCAN+rVV10", "program": "our DFT code", "energy_above_hull_meV_per_atom": 16, "magnetic_order": "none"}, "run_times": {"this_property": ["Our DFT code, r²SCAN+rVV10 single point with Bader charges (4 atoms, 360 k-points): 12 s on 4 vCPUs (Intel Xeon)."]}}